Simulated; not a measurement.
{"fragment": "TiBr2", "formula": "TiBr2", "face": "C54-TiSi₂(111)", "about": "Part of a network of reactions for the thermal atomic layer deposition of TiSi2 on itself. The slab was cut from the crystal at rev-vdW-DF2's lattice (a = 4.805, b = 8.267, c = 8.541 Å), and is 6.9 Å thick, with its lowest 42% of atoms held and Si outermost. In rev-vdW-DF2 it had the lowest surface energy of 26 endings of 9 low-index faces that aren't polar, each in its smallest cell, at chemical potentials midway between those of the film's equilibria with its two neighbouring solids. In rev-vdW-DF2's tests of this slab with Cl, CO and an adatom, a finer k-mesh than the energies' moved an energy of adsorption by up to 0.01 eV (1.1%), a wider cell (where the site was the same) by 0.006 eV (0.5%), and more held layers by 0.04 eV (3.5%), where the percentages are of those energies' mean size. The film is taken to be this form of the crystal, though it may grow in another, or be amorphous.", "method": "Plane-wave PAW DFT. rev-vdW-DF2 made the structures and vibrations, from starts that learned potentials proposed, and r²SCAN+rVV10, optB88-vdW and RPBE are single points on those structures. optB88-vdW is close kin to rev-vdW-DF2, so their agreement shows little, and RPBE has no dispersion, so it binds large fragments too weakly. A star marks what is adsorbed. Each fragment is alone in its cell on a clean face, where a film that grows is crowded and rough. Energies are electronic, with no zero-point energy unless they say so. The slab is Ti24Si48, with its lowest 30 atoms held, in a cell of 1.36 nm² by 22.5 Å, with a dipole correction. Its k-mesh is 2×2 shifted for structures and 3×3 for energies, which are extrapolated from a Gaussian smearing of 0.2 eV. Each energy had a search for lower electronic states. rev-vdW-DF2's also tested for a magnet, and the other methods have spin only where it found one. Free molecules and solids were relaxed in rev-vdW-DF2 too, in cells and meshes of their own, and each method has one cutoff for them and the slab. Atoms count as bonded within 1.22 times the sum of their covalent radii plus 0.1 Å, and hollows of different stacking aren't told apart. Wavenumbers are with the slab held still, so by the reduced mass the stretch of a bond to one of its atoms is too low, by up to about half where that atom is much the lighter.", "search": "The learned potential PET-MAD relaxed 112 starts, which were made by docking it at random sites. It then tried 64 changes to the lowest. Another learned potential relaxed 144 more starts. DFT relaxed 5 of the proposed structures.", "known_errors": ["Against 9 binding energies of H, O and small molecules on Ru, Rh and Ir, derived from measurements, the mean absolute error was 0.33 eV (29% of the mean size) in rev-vdW-DF2, 0.49 (43%) in r²SCAN+rVV10, 0.33 (29%) in optB88-vdW and 0.29 (25%) in RPBE. In rev-vdW-DF2, all of them were too strong. RPBE's error is mostly that of NH₃ and two alkanes, which it binds too weakly or not at all. In rev-vdW-DF2, 7 differences between them of over 0.2 eV (0.61 on average) were 25% off, and 100% had the right sign. So rev-vdW-DF2 missed our pass mark (0.2 eV and 25%, with differences under 50% off and 85% right in sign). Trends between faces are barely tested. No measured case had a halogen, a precursor or a large ligand, or was on Mo or a compound.", "In all 26 whole reactions that were checked against tabulated enthalpies (of metal halides, carbonyls and RuO₄), all four methods put the way from the gaseous precursor to the film too far uphill, by a mean 1.6 to 1.9 eV a molecule (47% to 57% of the mean size). Their spread doesn't show this error, and how it's shared among the steps is unknown.", "A random 75 early fragments were searched again, about three times as hard and from another seed. In rev-vdW-DF2 that found a state over 0.1 eV lower (3% of a mean formation energy) in 6 of them, by at most 0.8 eV. The larger ones among them had had about 50 to 65 starts on PET-MAD, where later ones have 112."], "formation_energy_eV": {"reaction": "Ti(solid) + 2 HBr(g) → TiBr2* + H2(g)", "rev-vdW-DF2": -3.79, "r²SCAN+rVV10": -3.98, "optB88-vdW": -3.91, "RPBE": -3.08, "range": "0.90 eV, 24% of their mean size (0.19 eV without RPBE)", "signs": "agree"}, "in_rev-vdW-DF2": {"bonded": "Ti to 4 Si and 1 Ti; Br to 1 Ti", "bonds_to_the_slab_Å": {"Ti1–Si(s)": [2.64, 2.75, 2.75, 2.9], "Ti1–Ti(s)": [2.76], "Br3–Ti(s)": [2.87]}, "own_bonds_Å": {"Ti1–Br2": 2.39, "Ti1–Br3": 2.56}, "bader_charge_e": 0.23, "bader_charges_e": {"Ti1": 1.32, "Br2": -0.54, "Br3": -0.55}, "work_function_eV": {"clean": 4.68, "with_it": 5.06}, "d_band_centre_of_the_bonded_atoms_when_clean_eV": 1.08, "largest_move_of_a_slab_atom_Å": 0.21, "wavenumbers_cm-1": "28 37 49 73 91 118 164 208 313", "poses_and_their_eV_above_it_on_the_structures_mesh": [["Ti to 4 Si and 1 Ti; Br to 1 Ti", 0.0], ["Ti to 4 Si and 2 Ti; Br to 1 Ti", 0.15], ["Ti to 4 Si and 1 Ti; Br to 1 Si and 1 Ti", 0.2]], "structure_Å": "Ti1 0.00 0.00 0.86; Br2 1.17 0.53 2.88; Br3 -2.14 -0.99 1.87; Ti(s) 0.01 0.02 -1.90; Si(s) -0.96 -2.20 -0.76; Si(s) 1.76 1.59 -0.54; Si(s) 1.29 -2.29 0.08; Si(s) -1.85 1.68 0.00; Ti(s) -2.93 -0.66 -0.87"}, "run_times": ["a search for a fragment's poses with the learned potential PET-MAD (75 atoms): 353 s on 16 vCPUs (AMD EPYC).", "relaxations with a learned potential, and not DFT (75 atoms): 22 s on one shared H100.", "rev-vdW-DF2 relaxation of a slab, 6 runs (72 to 75 atoms): 25 to 153 s each on 16 vCPUs (AMD EPYC).", "rev-vdW-DF2 single point on a slab, with a search for lower electronic states, 3 runs (72 to 75 atoms): 15 to 256 s each on 16 vCPUs (AMD EPYC).", "r²SCAN+rVV10 single point on a slab, with a search for lower electronic states, 2 runs (72 to 75 atoms): 68 to 126 s each on 16 vCPUs (AMD EPYC).", "optB88-vdW single point on a slab, with a search for lower electronic states, 2 runs (72 to 75 atoms): 23 to 36 s each on 16 vCPUs (AMD EPYC).", "RPBE single point on a slab, with a search for lower electronic states, 2 runs (72 to 75 atoms): 31 s each on 16 vCPUs (AMD EPYC).", "rev-vdW-DF2 force constants of an adsorbate by finite differences in the DFT code (75 atoms): 241 s on 16 vCPUs (AMD EPYC)."]}